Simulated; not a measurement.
{"formula": "Ag2BeGeS4", "space_group": "I-4", "property": "Seebeck coefficient against doping and temperature", "of": {"carriers": "holes"}, "method": {"name": "Boltzmann equation at a constant relaxation time, on HSE06's bands with spin–orbit coupling, as our own script fitted them to its levels and r²SCAN's", "program": "The DFT code and BoltzTraP2 26.3.1"}, "notes": ["BoltzTraP2 interpolated the bands from 295 k-points that symmetry leaves distinct, and misses further points near the edges by about 1 meV.", "Each mass is that of one parabolic band with as many holes and the same conductivity or Seebeck coefficient.", "The values without an axis are for grains of all orientations side by side.", "While one sign of carrier conducts, the coefficient depends on how the relaxation time changes with energy, and not on its length. The second set of values has scattering in proportion to the density of states, which in doped crystals missed measurements by more, nearly always falling short, and sometimes had the wrong sign.", "Doping only moves the Fermi level in the static crystal's bands, which is crude at 10²¹ per cm³. Phonon drag and polarons are left out, and whether the crystal can be so doped or so heated isn't calculated.", "The remaining notes are on the crystal's structure and ground state.", "r²SCAN puts Cu's and Ag's filled d levels too high, so such a compound's gap is typically 0.6 to 1.1 eV too narrow, and can close."], "caution": "Some of these results are doubtful; see the notes after them.", "structure": {"cell": {"a": 5.67, "c": 9.837}, "sites": [["Ag", "2a", 0, 0, 0], ["Ag", "2c", 0, 0.5, 0.25], ["Be", "2b", 0, 0, 0.5], ["Ge", "2d", 0, 0.5, 0.75], ["S", "8g", 0.194, 0.2426, 0.6193]], "relaxed_in": "r²SCAN", "starting_structure": "a calculated one, made by putting other elements into a structure from the Materials Project or the Crystallography Open Database and relaxing it with the learned potential PET-OMat"}, "values": {"net_doping_per_cm3": [1e+18, 1e+19, 1e+20, 1e+21], "seebeck_coefficient_microvolt_per_K": {"300 K": [679, 483, 303, 145], "600 K": [783, 585, 387, 194], "900 K": [813, 615, 417, 218]}, "seebeck_coefficient_with_scattering_by_density_of_states_microvolt_per_K": {"300 K": [487, 292, 121, 66], "600 K": [671, 474, 283, 144], "900 K": [758, 560, 364, 189]}, "seebeck_coefficient_by_axis_microvolt_per_K": {"a": {"300 K": [707, 510, 323, 150], "600 K": [791, 592, 394, 198], "900 K": [818, 619, 421, 221]}, "c": {"300 K": [622, 428, 257, 127], "600 K": [759, 561, 365, 180], "900 K": [799, 601, 403, 207]}}, "conductivity_over_relaxation_time_1e18_per_ohm_m_s": {"300 K": [0.023, 0.22, 2.1, 18], "600 K": [0.017, 0.17, 1.7, 15], "900 K": [0.014, 0.14, 1.4, 13]}, "conductivity_over_relaxation_time_by_axis_1e18_per_ohm_m_s": {"a": {"300 K": [0.023, 0.23, 2.2, 21], "600 K": [0.019, 0.19, 1.9, 18], "900 K": [0.016, 0.16, 1.6, 15]}, "c": {"300 K": [0.023, 0.22, 1.9, 13], "600 K": [0.012, 0.12, 1.2, 10], "900 K": [0.0094, 0.094, 0.93, 8.6]}}, "fermi_level_below_the_valence_band_top_eV": {"300 K": [-0.11, -0.05, 0.01, 0.09], "600 K": [-0.32, -0.2, -0.08, 0.05], "900 K": [-0.55, -0.37, -0.19, 0.0]}, "conductivity_mass_in_electron_masses": {"300 K": [1.2, 1.3, 1.3, 1.5], "600 K": [1.7, 1.7, 1.7, 1.8], "900 K": [2.0, 2.0, 2.0, 2.1]}, "seebeck_mass_in_electron_masses": {"300 K": [4.2, 4.3, 4.8, 5.8], "600 K": [4.7, 4.7, 4.7, 4.6], "900 K": [4.0, 4.0, 4.0, 3.7]}, "highest_power_factor_over_relaxation_time_1e10_W_per_m_K2_s": {"300 K": 39, "600 K": 58, "900 K": 63}, "doping_at_that_power_factor_per_cm3": {"300 K": 9e+20, "600 K": 1e+21, "900 K": 1e+21}, "seebeck_coefficient_at_that_power_factor_microvolt_per_K": {"300 K": 153, "600 K": 194, "900 K": 218}, "gap_of_these_bands_eV": 2.66}, "ground_state": {"method": "r²SCAN", "program": "dft", "energy_above_hull_meV_per_atom": 0, "magnetic_order": "none"}, "notes_on_the_results": {"notes": ["The bands are r²SCAN's, corrected by a fit to HSE06's own levels at 54 k-points. Near the edges the fit misses a point that is left out of it by about 1 meV, on average.", "The bands have a gap of 2.66 eV, against a gap of 1.95 eV in r²SCAN with spin–orbit coupling.", "Within 0.3 eV of their top, the valence bands have maxima at Γ (one valley) and at a point near k = (0.6, 0.01, 0) (4 valleys, 0.05 eV lower). Here k is in the reciprocal axes of the conventional cell. Valleys with a barrier of under 15 meV between them count as one.", "The highest power factor is sought among the dopings of 10¹⁷ to 10²¹ per cm³ that give the coefficient the carriers' own sign, and leave the Fermi level within 0.5 eV of the gap. At 600 and 900 K it is still rising at one of those limits."], "on_the_method": {"known_error": "In our only tests with gaps over 1 eV in r²SCAN, on three oxides and TiCoSb, whose gaps reach 2.2 eV, it fell short of all 14 measured coefficients, typically by a third."}}, "run_times": {"this_property": ["r²SCAN+SOC single point with band energies, 4 runs (8 atoms, 4×4×4 k-mesh): from 13 s (bands at 39 k-points) to 22 s (bands at 98 k-points) on 16 vCPUs (AMD EPYC), summing to 74 s.", "r²SCAN+SOC single point with band energies, 2 runs (8 atoms, 4×4×4 k-mesh): 17 s (bands at 7 k-points) and 21 s (bands at 6 k-points) on 4 vCPUs (AMD EPYC).", "Gaussian-process model of a hybrid's correction to the bands, 3 runs: 2 s each on 4 vCPUs (AMD EPYC), summing to 6 s.", "HSE06+SOC single point with band energies, 2 runs (8 atoms, 3×3×3 k-mesh, light settings): 1.9 min (bands at 20 k-points) and 2.8 min (bands at 28 k-points) on 16 vCPUs (AMD EPYC).", "BoltzTraP2, band interpolation and Boltzmann transport (8 atoms, 12 bands, 295 irreducible k-points): 6 s on 4 vCPUs (AMD EPYC).", "BoltzTraP2, band interpolation and search for valleys (8 atoms, 12 bands, 295 irreducible k-points): 3 s on 4 vCPUs (AMD EPYC).", "Together these used 97 vCPU-minutes."]}}